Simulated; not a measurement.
{"formula": "Ba2TmNbO6", "space_group": "Fm-3m", "property": "point defect", "of": {"defect": "Tm on Ba's site"}, "method": {"name": "HSE06 supercell at one k-point, with the atoms held where r²SCAN left them after a search in PBEsol, and corrected for its size, with the 4f electrons of Tm held in the core, as many as Tm³⁺ has", "program": "VASP 6.6.1, with our DFT code for the band gap and the permittivities, and pydefect 0.10.1 for the correction", "known_error": "This sort of defect wasn't checked systematically, but donors' levels deeper than 0.1 eV were 0.3 eV from measured ones on average, and anion vacancies' 0.5 eV; any level at which the 4f shell of Tm gains or loses an electron is missing, and so is any charge that needs one."}, "notes": ["Charges from +1 to −1 were calculated, in a supercell of 60 atoms whose images lie 10.3 Å apart. There, at one mean-value k-point, away from Γ, VASP relaxed ten defect structures with PBEsol, and then, with r²SCAN, the best at each charge that the defect held. A relaxation stops, often at its first step in the second functional, once it is predicted to gain under 4 meV more in the first or 8 meV in the second, and that gain is counted. One that runs out of steps may have up to 50 meV left. The size correction (after Kumagai and Oba) uses a static permittivity of 45.", "Only the nearest neighbours are listed, so longer bonds may be left out.", "In such a compound of Nb, HSE06's gap may be too wide as well as too narrow, and the levels' depths err with it.", "The remaining notes are on the crystal's structure and ground state.", "Tm is calculated as trivalent, with its 4f electrons held in the core, so their moment and levels are left out. Its PAW file is pslibrary's, regenerated with an added f projector that was set by agreement with VASP.", "Tm's empty 4f level may really lie below the conduction band, and narrow the gap.", "The gap in r²SCAN is usually too narrow, unless a real 4f level lies inside it."], "caution": "Some of these results are doubtful; see the notes after them.", "values": {"host_band_gap_eV": 4.5, "stable_charges": [1, 0], "further_charges_may_be_stable": true, "transition_levels": [{"charges": "+1/0", "above_valence_band_eV": 4.11, "below_conduction_band_eV": 0.39}]}, "structure": {"cell": {"a": 8.396}, "sites": [["Ba", "8c", 0.25, 0.25, 0.25], ["Tm", "4a", 0, 0, 0], ["Nb", "4b", 0.5, 0.5, 0.5], ["O", "24e", 0.2622, 0, 0]], "relaxed_in": "r²SCAN", "starting_structure": "a calculated one from the Materials Project"}, "ground_state": {"method": "r²SCAN", "program": "our DFT code", "energy_above_hull_meV_per_atom": 0, "magnetic_order_without_4f_moments": "none"}, "notes_on_the_results": {"notes": ["VASP then ran HSE06 on two of the defect's structures and on the perfect cell, with the atoms held. Those are the states that were stable in r²SCAN or might become so, and the hybrid hasn't tested any other charge. The valence-band top is the perfect cell's highest level, moved by r²SCAN's step from its k-point to the true top, and the gap of 4.5 eV is HSE06's by our DFT code. The 4f electrons of Tm are held in the core, so any band edge, level or trapping that they would bring is left out.", "As the Fermi level rises through the gap, the defect's charge goes from +1 to 0. (+1/0) lies 4.11 eV above the valence-band top and 0.39 eV below the conduction-band bottom. No negative state was found to be stable in the gap (but no starting structure put a second electron into the first one's distortion).", "Counting from the valence-band top, the study from r²SCAN's energies, in the same gap, has (+1/0) at 3.91 eV. That study's energy at a charge of 0 isn't plain r²SCAN's, whose self-interaction tends to spread a carrier. The trapped electron's energy is taken from its orbital, as calculated in the same structure without that carrier.", "At a charge of +1, it has 6 O at 2.20 to 2.39 Å, where Ba had 12 O at 2.97 Å (of which 6 O are now 3.51 to 3.69 Å away), and lies 0.8 Å off the site. At a charge of 0, with one unpaired electron and 83% of the atoms' spin on one Nb, it has 6 O at 2.20 to 2.39 Å, where Ba had 12 O at 2.97 Å (of which 6 O are now 3.45 to 3.70 Å away), and lies 0.8 Å off the site.", "With self-interaction taken out, the study in r²SCAN traps an electron 0.59 eV from the conduction-band bottom, at a charge of 0. Methods can differ by half an eV or more on such a carrier, even on one structure.", "At a charge of −1 the extra electrons spread widely from each of the search's usual starting structures that settled in PBEsol, whose conduction band lies too low. So three distorted starting structures were relaxed again at a k-point where that band lies 0.10 eV higher. None gave a settled structure with those electrons localised in the gap. A DX centre isn't ruled out.", "Another form of this crystal is 1 meV per atom lower, so this one may be unstable to a distortion that this supercell can't hold."]}, "run_times": {"this_property": ["Our DFT code, r²SCAN single point (10 atoms, 4×4×4 k-mesh): 6 s on 4 vCPUs (AMD EPYC).", "Our DFT code, HSE06 single point (10 atoms, 4×4×4 k-mesh): 11 s on 16 vCPUs (AMD EPYC).", "Our DFT code, r²SCAN single point with band energies (10 atoms, 5×5×5 k-mesh, bands at 4 k-points): 5 s on 4 vCPUs (AMD EPYC).", "Our DFT code, r²SCAN DFPT Γ-point phonons, permittivity and Born charges with their ground state (10 atoms, 4×4×4 k-mesh, 4×4×4 k-mesh for the field's response in a reduced basis, 8×8×8 k-mesh for the sum of the electric susceptibility): 3.4 min on 4 vCPUs (AMD EPYC).", "pydefect, finite-size charge corrections, 13 runs: 2 to 4 s each on 4 vCPUs (AMD EPYC), summing to 37 s.", "Its runs, timed or not, include those on the perfect crystal, and the semilocal search for the defect's structures."]}}